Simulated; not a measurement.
{"formula": "NaSrInF6", "space_group": "P-31c", "property": "band gap", "method": {"name": "HSE06, without phonons or spin–orbit coupling, but for the values that name the coupling", "program": "dft"}, "values": {"band_gap_eV": 7.79, "gap_type": "direct", "valence_top_at": "Γ", "conduction_bottom_at": "Γ", "least_direct_gap_eV": 7.79, "band_gap_with_spin_orbit_eV": 7.79}, "structure": {"cell": {"a": 5.674, "c": 10.27}, "sites": [["Na", "2c", "1/3", "2/3", 0.25], ["Sr", "2b", 0, 0, 0], ["In", "2d", "2/3", "1/3", 0.25], ["F", "12i", 0.026, 0.3627, 0.6379]], "relaxed_in": "r²SCAN", "starting_structure": "a calculated one from the Alexandria database"}, "ground_state": {"method": "r²SCAN", "program": "dft", "energy_above_hull_meV_per_atom": 32, "band_gap_eV": 6.42, "magnetic_order": "none"}, "notes_on_the_results": {"notes": ["Spin–orbit coupling doesn't change the gap in r²SCAN on this structure, and so is taken not to change HSE06's."], "on_the_method": {"known_error": "In our tests on 19 halides to which it gave over 6 eV, HSE06 was 2 eV narrower than the measured gap on average."}}, "run_times": {"this_property": ["HSE06 single point with band energies (18 atoms, 32 k-points, bands at 2 k-points): 37 s on 16 vCPUs (Intel Xeon).", "r²SCAN+SOC single point with band energies (18 atoms, 48 k-points, with a search for the band edges over many further k-points): 12 s on 16 vCPUs (Intel Xeon).", "Together these used 13 vCPU-minutes.", "Of these, the runs added for a study of the band edges with spin–orbit coupling (methods run: r²SCAN+SOC) used 3.2 vCPU-minutes.", "A calculation may also rest on runs that weren't added for it."]}}